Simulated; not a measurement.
{"formula": "Lu2CTe", "space_group": "P6_3/mmc", "property": "relaxed structure and formation energy", "method": {"name": "r²SCAN", "program": "dft", "known_error": "On compounds other than oxides and halides in our tests, it missed measured formation enthalpies by 0.06 eV per atom and volumes by 1.6% on average. Its competing phases and elements may have used any of our builds. Put on one zero, their energies agreed within 0.13 meV per atom in nine of ten, but about one magnetic run in fifty ended in another state."}, "notes": ["A learned potential took the relaxation's first steps, and DFT finished it. No distortion of lower symmetry was looked for, except any that an order of spins or orbitals brings, so the crystal may be unstable against one.", "The values with spin–orbit coupling rest on a further run, with no atom moved. All the others leave it out.", "The hull is built from a list of measured and predicted phases of these elements, in the same method. Most of those were relaxed by a learned potential and then loosely by DFT, which in a few left the potential's cell as it was.", "The states at the Fermi level are averaged over about 0.1 eV.", "The formation energy is relative to hcp Lu (ferromagnetic in r²SCAN, unlike the real metal; the moments lower that metal by about 25 meV per Lu atom), graphite and trigonal Te.", "Our list of phases has no other structure of this formula, so none was compared."], "values": {"formation_energy_eV_per_atom": -1.059, "energy_above_hull_meV_per_atom": 0, "cohesive_energy_eV_per_atom": 5.7, "band_gap_eV": 0.0, "states_at_fermi_level_per_eV_per_atom": 0.12, "unenhanced_sommerfeld_coefficient_mJ_per_K2_per_mol_of_atoms": 0.28, "density_g_per_cm3": 9.88, "volume_Å3_per_atom": 20.57, "magnetic_order": "none", "formation_energy_with_spin_orbit_eV_per_atom": -1.055, "band_gap_with_spin_orbit_eV": 0.0, "states_at_fermi_level_with_spin_orbit_per_eV_per_atom": 0.12, "dimensions_of_bonding": 3, "is_polar": false, "nearest_neighbours_Å": {"Lu–C": 2.5, "Lu–Te": 3.04}, "neighbours": {"Lu": "3 C at 2.50 Å, 3 Te at 3.04 Å and 3 Lu at 3.31 Å [LuC₃Te₃ octahedron, angles 76 to 97°]", "C": "6 Lu at 2.50 Å", "Te": "6 Lu at 3.04 Å"}, "lowest_mixture_of_other_formulas": [{"formula": "Lu6CTe5", "space_group": "C2/m", "share_of_atoms": 0.6, "formation_energy_eV_per_atom": -1.233, "structure_is_by_analogy": true}, {"formula": "Lu15C19", "space_group": "P4/mnc", "share_of_atoms": 0.219, "formation_energy_eV_per_atom": -0.511, "structure_is_from": "the Materials Project"}, {"formula": "Lu4C3", "space_group": "I-43d", "share_of_atoms": 0.181, "formation_energy_eV_per_atom": -0.502, "structure_is_by_analogy": true}], "energy_above_that_mixture_meV_per_atom": -117}, "structure": {"cell": {"a": 3.74, "c": 13.586}, "sites": [["Lu", "4f", "1/3", "2/3", 0.5922], ["C", "2a", 0, 0, 0], ["Te", "2c", "1/3", "2/3", 0.25]], "relaxed_in": "r²SCAN", "before_relaxation": {"source": "a calculated one from the Open Quantum Materials Database", "space_group": "P6_3/mmc", "cell": {"a": 3.739, "c": 13.692}, "sites": [["Lu", "4f", "1/3", "2/3", 0.5917], ["C", "2a", 0, 0, 0], ["Te", "2c", "1/3", "2/3", 0.25]]}}, "notes_on_the_results": {"notes": ["Through its 3 C and 3 Te, Lu shares a face with 1 Lu, edges with 9 Lu, and corners with 9 Lu (Lu–C/Te–Lu 138 to 180°).", "The relaxed crystal is itself among the listed phases, one from OQMD.", "No lower state came from starting with parallel spins.", "Its electrons could fill whole bands, but these overlap the next by at least 0.78 eV."]}, "run_times": {"relaxation_and_ground_state": ["The learned potential PET-MAD, first guess at the structure, which DFT may not use (8 atoms): 11 s on 4 vCPUs (Intel Xeon).", "r²SCAN single point, 5 runs (8 atoms): from 7 s (300 k-points, light settings) to 20 s (300 k-points, spin-polarised, light settings) on 4 vCPUs, summing to 66 s.", "r²SCAN relaxation (8 atoms, 300 k-points, 6 steps): 11 s on 4 vCPUs (Intel Xeon 6975P-C).", "r²SCAN single point with band energies (8 atoms, 363 k-points, bands at 124 k-points): 14 s on 4 vCPUs (Intel Xeon 6975P-C).", "r²SCAN single point with density of states (8 atoms, 192 k-points, 1,536-point k-mesh for the density of states): 11 s on 4 vCPUs (Intel Xeon 6975P-C).", "r²SCAN+SOC single point with density of states (8 atoms, 192 k-points, 1,536-point k-mesh for the density of states): 17 s on 16 vCPUs (AMD EPYC).", "Together these used 12 vCPU-minutes."]}}